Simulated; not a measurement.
{"formula": "K2NaRhCl6", "space_group": "P-3m1", "property": "effective masses", "method": {"name": "r²SCAN+rVV10 without spin–orbit coupling or phonons, as the bare bands' conductivity masses, averaged over each edge's carriers at 300 K", "program": "The DFT code and BoltzTraP2 26.3.1"}, "notes": ["A carrier's mass is the harmonic mean over directions.", "The distance to the next band is the least at one k-point, among the states within 0.1 eV of the edge.", "The remaining notes are on the crystal's structure and ground state.", "In our tests on compounds of Rh, Ir, Pd, Pt or Au with oxygen or a halogen, the gap in r²SCAN+rVV10 was typically 30 to 50% narrower than HSE06's, which may itself be too wide."], "caution": "Some of these results are doubtful; see the notes after them.", "values": {"electron_mass_mₑ": 1.5, "electron_masses_by_direction_mₑ": {"in the ab plane": 1.1, "along c": 14}, "electron_density_of_states_mass_mₑ": 4.2, "effective_density_of_conduction_states_at_300_K_per_cm3": 2.2e+20, "conduction_bottom_at": "L", "distance_to_the_next_conduction_band_eV": 0.36, "hole_mass_mₑ": 5.2, "hole_masses_by_direction_mₑ": {"in the ab plane": 4.5, "along c": 7.9}, "hole_density_of_states_mass_mₑ": 8.6, "effective_density_of_valence_states_at_300_K_per_cm3": 6.3e+20, "valence_top_at": "M", "distance_to_the_next_valence_band_eV": 0.0}, "structure": {"cell": {"a": 6.829, "c": 6.521}, "sites": [["K", "2d", "1/3", "2/3", 0.3266], ["Na", "1a", 0, 0, 0], ["Rh", "1b", 0, 0, 0.5], ["Cl", "6i", 0.1625, 0.8375, 0.7093]], "relaxed_in": "r²SCAN+rVV10", "starting_structure": "a calculated one, made by putting other elements into a structure from the Materials Project or the Crystallography Open Database and relaxing it with the learned potential PET-OMat"}, "ground_state": {"method": "r²SCAN+rVV10", "program": "dft", "energy_above_hull_meV_per_atom": 17, "magnetic_order": "none"}, "notes_on_the_results": {"on_the_method": {"known_error": "We have no test on bands as narrow as its holes', whose masses depend strongly on the functional, and whose real carriers often hop as small polarons."}}, "run_times": {"this_property": ["r²SCAN+rVV10 single point with band energies, 2 runs (10 atoms, 48 k-points): 7 s (bands at 18 k-points) and 8 s (bands at 27 k-points) on 4 vCPUs (AMD EPYC).", "r²SCAN+rVV10 single point with band energies, 4 runs (10 atoms, 48 k-points): from 10 s (bands at 167 k-points) to 17 s (bands at 320 k-points) on 16 vCPUs (Intel Xeon), summing to 56 s.", "BoltzTraP2, band interpolation and Boltzmann transport (10 atoms, 5 bands, 434 irreducible k-points): 10 s on 4 vCPUs (AMD EPYC).", "Together these used 17 vCPU-minutes."]}}